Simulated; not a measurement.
{"molecule": "Sc(SH)", "what": "How (sulfanyl)scandium ionises, takes up an electron and breaks into ions, in the gas", "formula": "HSSc", "ligands": {"SH": "sulfanyl"}, "about": "Each species is calculated as one molecule in vacuum, in its lowest form found. Molecules are chosen to fill series, and some have never been made.", "series": ["The ions of M(SH), in the gas", "The ions of ScX, in the gas", "The ions of Sc(SH)ₙ, in the gas", "Ions by the loss of SH from M(SH), in the gas", "Ions by the loss of X from ScX, in the gas", "Ions by the loss of SH from Sc(SH)ₙ, in the gas"], "method": {"program": "PySCF 2.15.1, with density fitting. Our own code converges most of its orbitals, by direct minimisation, moves the atoms, and does some of its sums in a faster order.", "structures": "Relaxed in ωB97X-D3(BJ) and def2-TZVP (def2-SVP on C and H past 12 atoms), with core potentials beyond Kr, and with diffuse s and p functions for an anion. Differences of its forces gave the harmonic vibrations. Hirshfeld's charges and spins rest on spherical, spin-restricted Hartree–Fock atoms in their ground configurations, with fractional fillings.", "search": "A neutral's shapes, conformers and spins were searched with the learned potential OrbMol-v2, and then with DFT. Each ion was relaxed in its likely spins, first in def2-SVP, from the neutral's structure, from forms that the potential proposed and, with up to 8 atoms, from stretched and bent ones. It's the lowest form that any start reached, even if its bonds changed. Other isomers weren't searched for, and may lie lower.", "energies": "Differences of single points on those structures, with all electrons and scalar relativity (X2C), in x2c-TZVPPall with diffuse s, p and d functions (on H, x2c-TZVPall with a diffuse s). Each electronic state is the lowest found in ωB97X-D3(BJ), and the other methods start from it. Open shells are unrestricted, and so is a singlet where that was found to lower it. The main method is ωB97M-V, whose VV10 term is added after convergence, and B2GP-PLYP is a double hybrid. Each species has the spin that is lowest in ωB97M-V, unless all three other functionals put another lower. PBE0, and r²SCAN more so, tend to spread a hole or an extra electron too widely, which makes such ions too stable. An anion counts only if it holds its electron, in ωB97M-V and at its own structure, since the energy of one that doesn't depends on the basis.", "CCSD(T)": "On BHandHLYP's determinant of the same state, in x2c-QZVPPall with diffuse s to f functions (on H, x2c-TZVPPall with diffuse s and p). The empty orbitals are cut to the natural ones with fillings over about 10⁻⁴, and MP2 adds the rest. The valence is correlated, with the outer core of groups 1 to 12 and the filled d shell of groups 13 and 14. It isn't extrapolated to a complete basis.", "shared_terms": "Every method's value includes the same spin–orbit shift, from two-component X2C with Boettger's screening, in a split-valence basis, with 30% exact and 70% non-collinear Slater exchange, whose spin part is scaled where a transition metal's spin would otherwise change. In tests that scaling itself lowered a state by up to 0.14 eV (2% of an ionisation energy), and which states had it isn't recorded. The shift can also miss much of a degenerate level's lowering, which matters most in small radicals of heavy metals. Adiabatic values and thresholds are for 0 K, with the same unscaled zero-point energies. Vertical ones have none. An affinity is positive where the anion lies below the neutral.", "neutrals_whose_search_was_refined_in_PBE0-D3(BJ)_in_dft": ["SH"]}, "checks_against_measurements": ["On 24 measured vertical ionisation energies of transition metals' compounds (d⁰ and d¹⁰ halides and oxides, metallocenes and two carbonyls), ωB97M-V is off by a mean of 0.22 eV (2.3%), which passes the limit of 5% that was set beforehand, as do its trends. It had no case like this one, so this counts as unchecked.", "On 23 measured adiabatic ionisation energies of transition metals' compounds (small oxides, carbonyls, Cp compounds and three monofluorides), ωB97M-V is off by a mean of 0.22 eV (2.9%), which passes the limit of 5% that was set beforehand, as do its trends. It had no case like this one, so this counts as unchecked.", "On 36 measured adiabatic electron affinities of transition metals' compounds (mostly oxides and carbonyls, with only two halides), ωB97M-V is off by a mean of 0.20 eV (9.8%), which passes the limit of 12% that was set beforehand, as do its trends. It had no case like this one, so this counts as unchecked.", "On 14 measured vertical detachment energies (two thirds of them of metal halides' closed-shell anions), ωB97M-V is off by a mean of 0.13 eV (2.7%), but that is too few to judge. It gave no value for 1 more. Its mean signed error is -2.0%, and its largest is 0.22 eV. Its differences between related molecules are 17% off, and 5 of the 5 that are clearly not zero have the right sign. The other methods' mean errors are PBE0-D3(BJ) 11.1% on 14, r²SCAN-D4 15.0% on 14, B2GP-PLYP-D3(BJ) 5.4% on 14, CCSD(T) 1.2% on 14.", "On 16 measured thresholds of dissociative ionisation (of halomethanes, three hydrides and three carbonyls), ωB97M-V is off by a mean of 0.25 eV (2.1%), which passes the limit of 3% that was set beforehand, as do its trends. It had no case like this one, so this counts as unchecked.", "Vertical affinities and the other thresholds have no check of their own."], "check_of_the_search": "120 of these molecules, of up to 25 atoms, were drawn at random and calculated again from other starts, with twice the search. Of 63 main-group ones, 59 kept their ionisation energies and adiabatic affinity within 0.05 eV (about 0.5% of an ionisation energy), and in 1 a value changed by over 0.2 eV or only one search found the ion. Of 57 with a transition metal, 54 kept their ionisation energies and adiabatic affinity within 0.05 eV (about 0.5% of an ionisation energy), and in none a value changed by over 0.2 eV or only one search found the ion.", "check_in_a_second_code": "Psi4 1.11 repeated ωB97M-V's single points for 56 small molecules drawn at random, from its own first guess and with no search for the electronic state. Of 99 adiabatic ionisation energies and affinities, 88 agree within 0.02 eV (about 0.2% of an ionisation energy, or 1% of an affinity), and 9 differ by over 0.1 eV. In 8 of those Psi4's total energies are the higher, as they would be if it stopped in a higher state. The median difference is 0.3 meV. ", "doubts": ["Some of these results are doubtful; see the notes after them."], "ionisation": {"vertical_ionisation_energy": {"eV": {"ωB97M-V": 6.32, "PBE0-D3(BJ)": 6.25, "r²SCAN-D4": 6.24, "B2GP-PLYP-D3(BJ)": 6.35, "CCSD(T)": 6.49}, "agreement": "They agree on its sign, and span 0.25 eV (4% of ωB97M-V's).", "of_which_eV": {"spin–orbit": 0.0}}, "adiabatic_ionisation_energy": {"eV": {"ωB97M-V": 6.33, "PBE0-D3(BJ)": 6.25, "r²SCAN-D4": 6.24, "B2GP-PLYP-D3(BJ)": 6.36, "CCSD(T)": 6.5}, "agreement": "They agree on its sign, and span 0.26 eV (4% of ωB97M-V's).", "of_which_eV": {"zero-point": 0.0, "spin–orbit": 0.0}}, "the_ion's_relaxation_from_the_neutral's_structure_in_ωB97M-V_eV": 0.0, "the_orbital_that_is_emptied_in_ωB97M-V": {"percent_on": {"Sc 4s": 66, "Sc 3d": 22, "beyond the free atoms' filled and partly filled shells": 11}, "rms_radius_Å": 1.9, "note": "One of the two states is a broken-symmetry singlet, which can make this orbital too local.", "without_that_electron_it_is_a": "doublet"}}, "attachment": {"vertical_electron_affinity": {"eV": {"ωB97M-V": 0.9, "PBE0-D3(BJ)": 0.97, "r²SCAN-D4": 0.89, "B2GP-PLYP-D3(BJ)": 0.9, "CCSD(T)": 1.03}, "agreement": "They agree on its sign, and span 0.14 eV (16% of ωB97M-V's).", "of_which_eV": {"spin–orbit": 0.0}}, "adiabatic_electron_affinity": {"eV": {"ωB97M-V": 1.01, "PBE0-D3(BJ)": 1.05, "r²SCAN-D4": 0.95, "B2GP-PLYP-D3(BJ)": 1.04, "CCSD(T)": 1.13}, "agreement": "They agree on its sign, and span 0.18 eV (18% of ωB97M-V's).", "of_which_eV": {"zero-point": 0.01, "spin–orbit": 0.0}}, "anion's_vertical_detachment_energy": {"eV": {"ωB97M-V": 1.19, "PBE0-D3(BJ)": 1.06, "r²SCAN-D4": 0.99, "B2GP-PLYP-D3(BJ)": 1.14, "CCSD(T)": 1.35}, "agreement": "They agree on its sign, and span 0.36 eV (30% of ωB97M-V's).", "of_which_eV": {"spin–orbit": 0.0}}, "the_ion's_relaxation_from_the_neutral's_structure_in_ωB97M-V_eV": -0.11, "the_extra_electron's_orbital_in_the_relaxed_anion_in_ωB97M-V": {"percent_on": {"Sc 4s": 77, "beyond the free atoms' filled and partly filled shells": 16}, "rms_radius_Å": 2.7, "without_that_electron_it_is_a": "triplet"}}, "breaking": {"a_threshold_is": "The least energy that an electron has to bring, for two parts at rest in their lowest forms. An ion can appear later than that, since no barrier or rate of breaking is calculated, and attachment happens only at the molecule's resonances, which aren't calculated either. A negative threshold means that the step gives out energy. To break a bond into neutrals or an ion pair, an electron usually has to excite the molecule first, which can take several eV more than the energy given. Only the breaks that are listed were calculated, and another, such as one within a ligand or the loss of H2 or HX, may need less.", "breaks": [{"parts": [{"species": "Sc", "name": "scandium atom", "spins": {"Sc": "doublet", "Sc⁺": "triplet"}, "in_ωB97M-V_eV": {"adiabatic ionisation energy": 6.47}, "notes": ["The lowest form found of Sc⁻ doesn't hold its electron in ωB97M-V."]}, {"species": "SH", "name": "sulfanyl radical", "spins": {"SH": "doublet", "SH⁺": "triplet", "SH⁻": "singlet"}, "in_ωB97M-V_eV": {"adiabatic ionisation energy": 10.39, "adiabatic electron affinity": 2.27}}], "thresholds": [{"bond dissociation energy at 0 K": "Sc(SH) → Sc + SH", "eV": {"ωB97M-V": 3.2, "PBE0-D3(BJ)": 3.36, "r²SCAN-D4": 3.6, "B2GP-PLYP-D3(BJ)": 3.16, "CCSD(T)": 3.18}, "agreement": "They agree on its sign, and span 0.44 eV (14% of ωB97M-V's).", "of_which_eV": {"zero-point": -0.05, "spin–orbit": -0.03}}, {"dissociative ionisation": "e⁻ + Sc(SH) → Sc⁺ + SH + 2 e⁻", "eV": {"ωB97M-V": 9.67, "PBE0-D3(BJ)": 9.69, "r²SCAN-D4": 9.73, "B2GP-PLYP-D3(BJ)": 9.63, "CCSD(T)": 9.74}, "agreement": "They agree on its sign, and span 0.11 eV (1% of ωB97M-V's).", "of_which_eV": {"zero-point": -0.05, "spin–orbit": -0.02}, "dissociation_energy_of_Sc(SH)⁺_into_these_in_ωB97M-V_eV": 3.34}, {"dissociative ionisation": "e⁻ + Sc(SH) → Sc + SH⁺ + 2 e⁻", "eV": {"ωB97M-V": 13.59, "PBE0-D3(BJ)": 13.71, "r²SCAN-D4": 13.97, "B2GP-PLYP-D3(BJ)": 13.45, "CCSD(T)": 13.53}, "agreement": "They agree on its sign, and span 0.52 eV (4% of ωB97M-V's).", "of_which_eV": {"zero-point": -0.06, "spin–orbit": 0.0}, "dissociation_energy_of_Sc(SH)⁺_into_these_in_ωB97M-V_eV": 7.26}, {"dissociative attachment": "e⁻ + Sc(SH) → Sc + SH⁻", "eV": {"ωB97M-V": 0.93, "PBE0-D3(BJ)": 1.16, "r²SCAN-D4": 1.4, "B2GP-PLYP-D3(BJ)": 0.99, "CCSD(T)": 0.93}, "agreement": "They agree on its sign, and span 0.47 eV (51% of ωB97M-V's).", "of_which_eV": {"zero-point": -0.05, "spin–orbit": 0.0}, "dissociation_energy_of_Sc(SH)⁻_into_these_in_ωB97M-V_eV": 1.95}, {"ion pair": "e⁻ + Sc(SH) → Sc⁺ + SH⁻ + e⁻", "eV": {"ωB97M-V": 7.41, "PBE0-D3(BJ)": 7.5, "r²SCAN-D4": 7.52, "B2GP-PLYP-D3(BJ)": 7.45, "CCSD(T)": 7.49}, "agreement": "They agree on its sign, and span 0.11 eV (1% of ωB97M-V's).", "of_which_eV": {"zero-point": -0.05, "spin–orbit": 0.0}}]}], "notes": ["In ωB97M-V the lowest dissociative ionisation here is e⁻ + Sc(SH) → Sc⁺ + SH + 2 e⁻, at 9.67 eV. It's the lowest in the other methods too."]}, "structures": [{"species": "Sc(SH)", "spin": "singlet", "⟨S²⟩_in_ωB97M-V": 0.35, "spins_relaxed": ["singlet", "triplet"], "electronic_energies_of_other_low_spins_over_this_one_eV": {"triplet": {"ωB97M-V": 0.15, "PBE0-D3(BJ)": -0.03, "r²SCAN-D4": -0.02, "B2GP-PLYP-D3(BJ)": 0.08}}, "starts_relaxed": {"by the learned potential": 18, "by DFT": 10}, "in_ωB97X-D3(BJ)": {"parts": [{"part": "Sc", "count": 1, "Hirshfeld_charge_e": 0.25, "Hirshfeld_spin": 0.0}, {"part": "SH", "count": 1, "distances_Å": {"Sc–S": 2.356}, "Hirshfeld_charge_e": -0.25, "Hirshfeld_spin": 0.0}], "zero_point_energy_eV": 0.219, "harmonic_wavenumbers_cm⁻¹": "372 475 2679", "atoms_Å": "Sc 0.000 0.000 0.000; S -1.318 1.292 -1.465; H -0.211 1.871 -1.976"}}, {"species": "Sc(SH)⁺", "spin": "doublet", "⟨S²⟩_in_ωB97M-V": 0.75, "starts_relaxed": {"by the learned potential": 14, "by DFT": 5}, "in_ωB97X-D3(BJ)": {"parts": [{"part": "Sc", "count": 1, "Hirshfeld_charge_e": 1.09, "Hirshfeld_spin": 1.0}, {"part": "SH", "count": 1, "distances_Å": {"Sc–S": 2.326}, "Hirshfeld_charge_e": -0.09, "Hirshfeld_spin": 0.0}], "zero_point_energy_eV": 0.223, "harmonic_wavenumbers_cm⁻¹": "430 469 2702", "atoms_Å": "Sc 0.000 0.000 0.000; S -1.264 1.293 -1.463; H -0.212 1.906 -2.041"}}, {"species": "Sc(SH)⁻", "spin": "doublet", "⟨S²⟩_in_ωB97M-V": 0.76, "spins_relaxed": ["doublet", "quartet"], "starts_relaxed": {"by the learned potential": 28, "by DFT": 7}, "in_ωB97X-D3(BJ)": {"parts": [{"part": "Sc", "count": 1, "Hirshfeld_charge_e": -0.56, "Hirshfeld_spin": 0.99}, {"part": "SH", "count": 1, "distances_Å": {"Sc–S": 2.531}, "Hirshfeld_charge_e": -0.44, "Hirshfeld_spin": 0.01}], "zero_point_energy_eV": 0.211, "harmonic_wavenumbers_cm⁻¹": "285 420 2693", "atoms_Å": "Sc 0.000 0.000 0.000; S -1.354 1.429 -1.590; H -0.234 2.003 -2.068"}}], "notes_on_the_results": {"doubts": ["The methods disagree on the spin of Sc(SH): the triplet is lower in PBE0-D3(BJ) and r²SCAN-D4, by up to 0.03 eV. The relaxed Sc(SH) is taken as the singlet in every method.", "In ωB97M-V, Sc(SH) is a mixture of spins (⟨S²⟩ is 0.35, against 0.00 for a pure singlet), and no energy is corrected for that.", "In r²SCAN-D4, Sc⁺ slid away from the electronic state that it started in."]}, "run_times": ["search over shapes, conformers and spins, with the learned potential OrbMol-v2 (3 atoms): 13 s on 4 vCPUs (AMD EPYC).", "ωB97X-D3(BJ) relaxations of a neutral species, with its vibrations, and its single points in four functionals and with spin–orbit coupling, and its ions at that structure, its Hartree–Fock orbitals and its dipole in small fields, in PySCF, 3 runs (1 to 3 atoms): 40 to 323 s each on 4 vCPUs (AMD EPYC).", "CCSD(T) in a quadruple-zeta basis, in PySCF, 8 runs (1 to 3 atoms): 8 to 223 s each on 4 vCPUs (AMD EPYC).", "search over the ions' shapes, conformers and spins, with the learned potential OrbMol-v2 (3 atoms): 14 s on 4 vCPUs (AMD EPYC).", "ωB97X-D3(BJ) relaxations of a cation, with its vibrations, and its single points in four functionals and with spin–orbit coupling, in PySCF, 3 runs (1 to 3 atoms): 25 to 80 s each on 4 vCPUs (AMD EPYC).", "ωB97X-D3(BJ) relaxations of an anion, with its vibrations, and its single points in four functionals and with spin–orbit coupling, in PySCF, 2 runs (2 to 3 atoms): 28 to 187 s each on 4 vCPUs (AMD EPYC).", "ωB97X-D3(BJ) relaxations of an anion, in PySCF (1 atoms): 58 s on 4 vCPUs (Intel Xeon).", "a repeat of two charges' ωB97M-V single points, for the orbital between them, in PySCF, 2 runs (3 atoms): 25 to 40 s each on 4 vCPUs (AMD EPYC)."]}